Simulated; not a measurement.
{"formula": "La2Pt4Al3", "space_group": "Cmce", "property": "orbital make-up of the electronic states", "method": {"name": "r²SCAN, with Löwdin's projections of the states", "program": "our DFT code", "known_error": "In our tests on 61 crystals, our DFT code and VASP agreed within 0.05 eV on a centre and 1 point on a share nine times in ten, but another choice of orbitals often changes a share by 10 to 60% of itself, and typically moves a centre by 0.1 eV, or by 0.3 for an early metal's d and 0.7 for a metal's p."}, "notes": ["Our DFT code projects the states on free atoms' orbitals, made orthogonal by Löwdin's method, and our own script averages over energy, so counts and shares are approximate.", "A shell's centre is the mean energy of the middle 80% of its filled states, over all its element's atoms, and its marks are the means around their 10% and 90% points. Its count includes its share of the bonds, so a formally empty shell has one too.", "Energies are from the Fermi level, and states are counted down to −12 eV, or −17 for La 5d and Al 3p. A shell may have gaps between its marks, so its centre is a mean and needn't be a level. Weight in a distant band can pull a mark far out, and the centre too.", "Densities of states are of both spins, and are converged to about 5%, except beside narrow peaks and in dips. Those at the Fermi level are averaged over about 0.1 eV, so beside a steep edge they take in its tail.", "The rest of the states lies in shells that aren't named, such as most elements' outer s, or in no orbital, as between the atoms. Most metals' empty p shells aren't projected on, so their neighbours' counts and shares take in part of that weight.", "The d shell of La is wide enough to take in part of the neighbours' states, so its weight in the filled states and at the Fermi level can be too high.", "The f shell of La is empty in the free atom, so its count is mixed in from other states, and its weight in the filled states and at the Fermi level depends much on the projection.", "These states are calculated without spin–orbit coupling, which would split Pt 5d."], "values": {"filled_shells": {"La 5d": {"electrons_per_atom": 2.2, "centre_eV": -3.16, "lower_mark_eV": -6.5, "upper_mark_eV": -0.4}, "La 4f": {"electrons_per_atom": 0.2, "centre_eV": -2.55, "lower_mark_eV": -4.9, "upper_mark_eV": -0.4}, "Pt 5d": {"electrons_per_atom": 9.0, "centre_eV": -3.84, "lower_mark_eV": -5.4, "upper_mark_eV": -2.4}, "Al 3p": {"electrons_per_atom": 2.1, "centre_eV": -3.63, "lower_mark_eV": -7.0, "upper_mark_eV": -0.6}}, "states_at_the_fermi_level_per_eV_per_atom": 0.47, "mean_states_per_eV_per_atom_in_ranges_from_the_fermi_level": {"−1.5 to 0 eV": 0.4, "−0.3 to 0 eV": 0.41, "0 to 0.3 eV": 0.58, "0 to 1.5 eV": 0.5}, "shares_at_the_fermi_level_percent": {"Al 3p": 29, "La 5d": 29, "Pt 5d": 23, "La 4f": 3, "the rest": 16}, "states_at_the_fermi_level_per_eV_per_atom_of_its_element": {"La 5d": 0.61, "La 4f": 0.073, "Pt 5d": 0.25, "Al 3p": 0.41}}, "structure": {"cell": {"a": 5.753, "b": 15.894, "c": 7.511}, "sites": [["La", "8f", 0, 0.1067, 0.409], ["Pt", "8e", 0.25, 0.4359, 0.25], ["Pt", "8f", 0, 0.1838, 0.0244], ["Al", "4a", 0, 0, 0], ["Al", "8e", 0.25, 0.2722, 0.25]], "relaxed_in": "r²SCAN", "starting_structure": "a calculated one from the Alexandria database"}, "ground_state": {"method": "r²SCAN", "program": "our DFT code", "energy_above_hull_meV_per_atom": 56, "magnetic_order": "none"}, "notes_on_the_results": {"notes": ["Within 1.5 eV of the Fermi level the density of states, per eV and atom and averaged over about 0.1 eV, is highest (0.68) at the upper end of that range. Within 1.5 eV of the Fermi level it is lowest (0.30) at −1.40 eV."]}, "run_times": {"this_property": ["Our DFT code, r²SCAN single point with density of states (18 atoms, 245 k-points, 1,296-point k-mesh for the density of states): 51 s on 16 vCPUs (AMD EPYC)."]}}